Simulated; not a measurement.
{"formula": "Nd(ClO4)3", "space_group": "P6_3/m", "property": "electronic permittivity and Born charges", "method": {"name": "HSE06 perturbation theory, with the ions held, on the structure from r²SCAN", "program": "our DFT code", "known_error": "In our tests of HSE06 on 19 crystals without moments, the electronic permittivity was typically 2% from the measured one, and at worst 35% too low, but no tested crystal had 4f in the core."}, "notes": ["The indices and the reflectance, at normal incidence, hold well below the gap and above the vibrations, and the polarisability is by Clausius and Mossotti's relation. A single permittivity is a mean over directions, and the single index and the reflectance follow from the mean electronic permittivity. The principal indices are listed lowest first, and the birefringence is their spread.", "Tensors have x along a and y in the plane of a and b, and a Born tensor is that of the atom at its site's listed position, with a row for each direction of the field. An element's sites are numbered in the structure's order.", "The structure's stability wasn't tested in HSE06.", "The remaining notes are on the crystal's structure and ground state.", "Nd is calculated as trivalent, with its 4f electrons held in the core, so their moment and levels are left out. Its PAW file is pslibrary's, regenerated with an added f projector that was set by agreement with VASP.", "The gap in r²SCAN is usually too narrow, but the 4f levels that are left out, above all Pr's and Tb's, can really lie inside a wide gap, and make the real one narrower still."], "caution": "The crystal's structure or ground state is in some doubt; see the notes after the results.", "structure": {"cell": {"a": 9.337, "c": 5.843}, "sites": [["Nd", "2c", "1/3", "2/3", 0.25], ["Cl", "6h", 0.3858, 0.0935, 0.25], ["O", "6h", 0.0253, 0.469, 0.25], ["O", "6h", 0.2122, 0.0165, 0.25], ["O", "12i", 0.1992, 0.7447, 0.5495]], "relaxed_in": "r²SCAN", "starting_structure": "a measured one from the Crystallography Open Database"}, "values": {"electronic_permittivity": 2.47, "refractive_index": 1.57, "principal_refractive_indices": [1.558, 1.558, 1.597], "birefringence": 0.038, "reflectance_below_the_gap": 0.049, "electronic_polarisability_Å3_per_formula_unit": 17.3, "electronic_permittivity_tensor": [[2.43, 0, 0], [0, 2.43, 0], [0, 0, 2.55]], "born_charges_e": [{"site": "Nd", "mean": 4.52, "tensor": [[4.18, -0.53, 0], [0.53, 4.18, 0], [0, 0, 5.2]]}, {"site": "Cl", "mean": 3.69, "tensor": [[2.98, 0.26, 0], [-0.51, 4.14, 0], [0, 0, 3.95]]}, {"site": "O1", "mean": -1.38, "tensor": [[-1.23, -0.97, 0], [-0.61, -2.13, 0], [0, 0, -0.78]]}, {"site": "O2", "mean": -0.9, "tensor": [[-1.16, -0.35, 0], [-0.29, -0.89, 0], [0, 0, -0.66]]}, {"site": "O3", "mean": -1.46, "tensor": [[-1.48, -0.18, 0.95], [-0.19, -0.78, 0.19], [1.01, 0.13, -2.12]]}]}, "ground_state": {"method": "r²SCAN", "program": "our DFT code", "energy_above_hull_meV_per_atom": 106, "magnetic_order_without_4f_moments": "none"}, "notes_on_the_results": {"notes": ["The remaining notes are on the crystal's structure and ground state.", "Learned potentials relaxed some other structures of this formula and put them higher, and DFT didn't calculate them, so one may still be lower."]}, "run_times": {"this_property": ["Our DFT code, HSE06 single point (32 atoms, 12 k-points): 51 s on 16 vCPUs (Intel Xeon).", "Our DFT code, HSE06 DFPT permittivity and Born charges with their ground state (32 atoms, 12 k-points): 4.7 min on 32 vCPUs (Intel Xeon).", "Together these used 2.7 vCPU-hours."]}}